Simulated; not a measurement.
{"formula": "La4Rh2Ag5", "space_group": "P2/m", "property": "Bader charges", "method": {"name": "r²SCAN, with Bader's analysis of the density", "program": "our DFT code", "known_error": "In our tests on over 100 crystals, our DFT code's and VASP's mean charges of an element differed by 0.01 e in the median, and by about 0.3 e at most, in perchlorates, where our DFT code's match a calculation with all the electrons."}, "notes": ["Sites are numbered by element in the order of the structure's list, and are given only where an element's atoms differ by 0.05 e or more.", "A Bader charge is not an oxidation state: in a salt it's usually smaller, and in an alloy it also counts how the atoms share the space.", "Our own script averages the atoms' charges, and gives any maximum of the density on a bond between two like atoms of a non-metal or metalloid to those atoms.", "Electrons between the atoms, as in an electride, count as an atom's unless the density has a maximum there."], "structure": {"cell": {"a": 7.531, "b": 3.908, "c": 9.196, "beta": 94.53}, "sites": [["La", "2m", 0.2713, 0, 0.5665], ["La", "2m", 0.3122, 0, 0.1453], ["Rh", "2n", 0.4277, 0.5, 0.3476], ["Ag", "1b", 0, 0.5, 0], ["Ag", "2n", 0.0427, 0.5, 0.3197], ["Ag", "2n", 0.3097, 0.5, 0.8549]], "relaxed_in": "r²SCAN", "starting_structure": "a calculated one from the Alexandria database"}, "values": {"mean_charges_e": {"La": 1.41, "Rh": -1.23, "Ag": -0.63}, "charges_of_unlike_sites_e": {"La1": 1.44, "La2": 1.38, "Ag1": -0.48, "Ag2": -0.69, "Ag3": -0.66}, "mean_basin_volumes_Å3": {"La": 22.9, "Rh": 22.9, "Ag": 26.5}}, "ground_state": {"method": "r²SCAN", "program": "our DFT code", "energy_above_hull_meV_per_atom": 48, "magnetic_order": "none"}, "run_times": {"this_property": ["Our DFT code, r²SCAN single point with Bader charges (11 atoms, 320 k-points): 19 s on 16 vCPUs (AMD EPYC)."]}}